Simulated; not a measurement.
{"formula": "V2Se9", "space_group": "C2/c", "property": "band gap and magnetic moments under pressure", "method": {"name": "r²SCAN+rVV10, from cells of slightly less and more volume with the shape and atoms relaxed, at 0 K", "program": "dft", "known_error": "In our tests of r²SCAN on nine mostly stiff crystals without moments, the gap's dE/d ln V was on average 1.0 eV from the measured one and its dE/dP 7 meV per GPa, though a soft crystal's error per GPa can be many times that, and those tests say nothing of a magnet's slopes."}, "notes": ["Its molecules, chains or layers are only weakly bound to one another, so the modulus, and any slope per GPa, is rough.", "The remaining notes are on the crystal's structure and ground state.", "Without a U, the gap in r²SCAN+rVV10 of a compound with moments on an open d shell can be several times too narrow.", "r²SCAN+rVV10 can choose the wrong magnetic order, or give one to a crystal that really has none."], "structure": {"cell": {"a": 10.705, "b": 12.461, "c": 8.145, "beta": 94.73}, "sites": [["V", "8f", 0.1261, 0.2328, 0.4117], ["Se", "4e", 0, 0.0852, 0.25], ["Se", "8f", 0.0599, 0.1512, 0.9608], ["Se", "8f", 0.1011, 0.3108, 0.1093], ["Se", "8f", 0.1658, 0.341, 0.6761], ["Se", "8f", 0.2396, 0.4139, 0.4441]], "relaxed_in": "r²SCAN+rVV10", "starting_structure": "a calculated one from the Materials Project"}, "values": {"gap_slope_with_pressure_meV_per_GPa": -123, "gap_slope_with_log_volume_eV": 2.17, "least_direct_gap_slope_with_log_volume_eV": 1.99, "log_moment_slope_with_log_volume": 0.71, "hydrostatic_bulk_modulus_GPa": 17.7}, "ground_state": {"method": "r²SCAN+rVV10", "program": "dft", "energy_above_hull_meV_per_atom": 0, "band_gap_eV": 0.89, "magnetic_order": "antiferromagnetic"}, "notes_on_the_results": {"notes": ["With 2% less and more volume (steps of 0.02 in ln V), and the shape and atoms relaxed, in the same magnetic order, the pressure changes by +0.38 and −0.32 GPa, which is a bulk modulus of 17.7 GPa. Each 1% of volume changes a by 0.23%, b by 0.49% and c by 0.30%, and the angles too.", "The r²SCAN+rVV10 gap changes by −44 meV when squeezed and by +42 meV when stretched, so dE/d ln V is 2.17 eV and dE/dP is −122.7 meV per GPa.", "The least direct gap changes by −41 meV when squeezed and by +39 meV when stretched, so its dE/d ln V is 1.99 eV and its dE/dP is −113.0 meV per GPa.", "The integral of the spin density's size, which is 0.29 μB per atom, changes by −1.46% when squeezed and by +1.37% when stretched, so d ln m/d ln V is 0.71."]}, "run_times": {"this_property": ["r²SCAN+rVV10 relaxation in a fixed cell, 9 runs (44 atoms, 45 k-points, spin-polarised): from 6.7 min (3 steps) to 17 min (5 steps) on 16 vCPUs, summing to 1.8 h.", "r²SCAN+rVV10 single point with band energies, 3 runs (44 atoms, 45 k-points, spin-polarised): from 4.9 min (bands at 26 k-points) to 8.2 min (bands at 31 k-points) on 16 vCPUs, summing to 21 min.", "Together these used 34 vCPU-hours."]}}